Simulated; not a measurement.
{"layers_of": "SiH", "formula": "SiH", "series": "Only the coverage changes.", "face": "NiSi₂(111)", "about": "Part of a network of reactions for the thermal atomic layer deposition of NiSi2 on itself. The slab was cut from the crystal at rev-vdW-DF2's lattice (a = 5.437 Å), and is 10.9 Å thick, with its lowest 50% of atoms held and Si outermost. In rev-vdW-DF2 it had the lowest surface energy of 18 endings of 9 low-index faces that aren't polar, each in its smallest cell, at chemical potentials midway between those of the film's equilibria with its two neighbouring solids. In rev-vdW-DF2's tests of this slab with Cl, CO and an adatom, a finer k-mesh than the energies' moved an energy of adsorption by up to 0.02 eV (2.5%), a wider cell (where the site was the same) by 0.009 eV (1.1%), and more held layers by 0.01 eV (1.2%), where the percentages are of those energies' mean size.", "method": "Plane-wave PAW DFT in our DFT code. rev-vdW-DF2 made the structures and vibrations, from starts that learned potentials proposed, and r²SCAN+rVV10, optB88-vdW and RPBE are single points on those structures. optB88-vdW is close kin to rev-vdW-DF2, so their agreement shows little. RPBE has no dispersion, so it binds large fragments too weakly, to the slab and to each other. A star marks what is adsorbed. Energies are electronic, with no zero-point energy unless they say so. PET-MAD ran with D3 dispersion. The slab is Ni36Si72, with its lowest 54 atoms held, in a cell of 1.15 nm² by 27.5 Å, with a dipole correction. Its k-mesh is 2×2 shifted for structures and 3×3 shifted for energies, which are extrapolated from a Gaussian smearing of 0.2 eV. Each energy had a search for lower electronic states. rev-vdW-DF2's also tested for a magnet, and the other methods have spin only where it found one. Each layer is the lowest that was found with every copy whole and touching the slab, and with no atom of the slab over about 1.8 Å from its site. It has to repeat with the cell, so an order that doesn't fit is missed. Copies may not come within bonding distance, of about 1.25 single bonds, except by metal, Si or B atoms, or as bare P. Nothing here tests a layer against breaking up, or against a compound of the film.", "known_errors": ["Against 9 binding energies of H, O and small molecules on Ru, Rh and Ir, derived from measurements, the mean absolute error was 0.33 eV (29% of the mean size) in rev-vdW-DF2, 0.49 (43%) in r²SCAN+rVV10, 0.33 (29%) in optB88-vdW and 0.29 (25%) in RPBE. In rev-vdW-DF2, all of them were too strong. RPBE's error is mostly that of NH₃ and two alkanes, which it binds too weakly or not at all. In rev-vdW-DF2, 7 differences between them of over 0.2 eV (0.61 on average) were 25% off, and 100% had the right sign. So rev-vdW-DF2 missed our pass mark (0.2 eV and 25%, with differences under 50% off and 85% right in sign). Trends between faces are barely tested. No measured case had a halogen, a precursor or a large ligand, or was on Mo or a compound.", "Against the 7 densest layers seen in vacuum on Ru and Rh, the mean absolute error was 0.10 of a layer (17% of the mean size) in rev-vdW-DF2, 0.14 (23%) in r²SCAN+rVV10, 0.10 (17%) in optB88-vdW and 0.08 (14%) in RPBE. Ours end where one more molecule binds by under 30 kT, partly at assumed temperatures, and Cl's and Br's were 56% and 31% too dense in rev-vdW-DF2, though slow sticking may limit the measured ones. Against 2 measured falls of binding with coverage on Ru, the mean absolute error was 0.18 eV (41% of the mean size) in rev-vdW-DF2, 0.15 (34%) in r²SCAN+rVV10, 0.18 (40%) in optB88-vdW and 0.07 (16%) in RPBE. So rev-vdW-DF2 met our pass mark (20% in the layers, and 0.2 eV and 50% in the falls). No measured case was of a large ligand, or on Mo or a compound.", "For 42 random fragments and faces, a search twice as long from another seed differed by 0.010 eV a copy on average over 216 counts (4% of their mean change with coverage), and 0.24 at worst, where no atom of the slab had moved by over 0.8 Å. Where one had, it was 0.037 eV a copy on average over 69 counts (11% of their mean change with coverage), and 0.23 at worst.", "In 54 random cases with no spin in the narrower cells, VASP's r²SCAN+rVV10 gave the changes in a copy's mean energy with coverage within 0.011 eV of this program's on average (2.4% of their mean size), and 0.05 eV at worst."], "search": "At each count the learned potential PET-MAD began 64 to 96 relaxations, of ordered and random arrangements and of changes to the lowest. Another learned potential also ranked the lowest, with short anneals. DFT relaxed up to 4 of each count, and a lower one may exist.", "reaction": "SiH4(g) → SiH* + 1.5 H2(g)", "how_to_read": "A further copy's energy is the mean for those added since the row before. Structures have z from the clean slab's highest atom. Distances between copies leave out H. Only the last listed copy vibrates, with everything else still, and it needn't be a typical one.", "clean_face_in_rev-vdW-DF2": {"sides_Å": [[11.53, 0.0], [-5.77, 9.99]], "repeats_of_its_smallest_cell": 9, "work_function_eV": 4.74, "highest_atoms_Å": "Si 0.06 2.19 -1.44; Si -1.87 5.52 -1.44; Si -3.79 8.85 -1.44; Si 3.90 2.19 -1.44; Si 1.98 5.52 -1.44; Si 0.06 8.85 -1.44; Si 7.75 2.19 -1.44; Si 5.82 5.52 -1.44; Si 3.90 8.85 -1.44; Ni 1.98 1.08 -0.72; Ni 0.06 4.41 -0.73; Ni -1.87 7.74 -0.72; Ni 5.82 1.08 -0.72; Ni 3.90 4.41 -0.72; Ni 1.98 7.74 -0.72; Ni 9.67 1.08 -0.72; Ni 7.75 4.41 -0.72; Ni 5.82 7.74 -0.72; Si 5.82 9.96 0.00; Si 9.67 3.30 0.00; Si 7.75 6.63 0.00; Si -1.87 9.96 0.00; Si 1.98 3.30 0.00; Si 0.06 6.63 0.00; Si 1.98 9.96 0.00; Si 5.82 3.30 0.00; Si 3.90 6.63 0.00"}, "layers": [{"copies": 1, "per_nm²": 0.9, "each_further_copy_eV": {"rev-vdW-DF2": -0.13, "r²SCAN+rVV10": -0.1, "optB88-vdW": -0.07, "RPBE": 0.13, "range": "0.26 eV, 242% of their mean size (0.06 eV without RPBE)", "signs": "differ, but only by RPBE's"}, "in_rev-vdW-DF2": {"copies_by_their_bonds": {"Si to 1 Ni and 2 Si": 1}, "bonds_to_the_slab_Å": {"Si–Ni": "2.41", "Si–Si": "2.38"}, "mean_bader_charge_e": 0.03, "work_function_eV": 4.72, "largest_move_of_a_slab_atom_Å": 0.15, "the_last_copy's_wavenumbers_cm-1": "128 243 253 401 527 2026", "structure_Å": "Si -7.64 10.51 1.48; H -7.64 11.74 2.36"}}, {"copies": 4, "per_nm²": 3.5, "each_further_copy_eV": {"rev-vdW-DF2": -0.53, "r²SCAN+rVV10": -0.63, "optB88-vdW": -0.4, "RPBE": -0.25, "range": "0.38 eV, 84% of their mean size (0.23 eV without RPBE)", "signs": "agree"}, "mean_of_all_copies_eV": {"rev-vdW-DF2": -0.43, "r²SCAN+rVV10": -0.5, "optB88-vdW": -0.32, "RPBE": -0.16}, "in_rev-vdW-DF2": {"copies_by_their_bonds": {"Si to 1 Ni and 2 Si": 4}, "bonds_to_the_slab_Å": {"Si–Ni": "2.35 to 2.36", "Si–Si": "2.35 to 2.54"}, "to_the_nearest_other_copy_Å": "2.38", "contacts_of_bonding_length_between_copies": {"Si–Si": 2}, "mean_bader_charge_e": 0.11, "work_function_eV": 4.3, "largest_move_of_a_slab_atom_Å": 0.14, "the_last_copy's_wavenumbers_cm-1": "205 293 313 486 577 2116", "structure_Å": "Si 4.72 4.78 1.47; H 3.96 4.41 2.71; Si -1.05 8.11 1.50; H -1.81 7.77 2.74; Si 5.91 6.84 1.47; H 5.85 7.68 2.71; Si 5.91 0.18 1.50; H 5.82 1.01 2.74"}}, {"copies": 6, "per_nm²": 5.2, "each_further_copy_eV": {"rev-vdW-DF2": -0.58, "r²SCAN+rVV10": -0.58, "optB88-vdW": -0.68, "RPBE": -0.32, "range": "0.36 eV, 67% of their mean size (0.10 eV without RPBE)", "signs": "agree"}, "mean_of_all_copies_eV": {"rev-vdW-DF2": -0.48, "r²SCAN+rVV10": -0.53, "optB88-vdW": -0.44, "RPBE": -0.21}, "in_rev-vdW-DF2": {"copies_by_their_bonds": {"Si to 1 Si": 6}, "bonds_to_the_slab_Å": {"Si–Si": "2.37 to 2.38"}, "to_the_nearest_other_copy_Å": "2.36", "contacts_of_bonding_length_between_copies": {"Si–Si": 6}, "mean_bader_charge_e": 0.06, "work_function_eV": 4.61, "largest_move_of_a_slab_atom_Å": 0.19, "the_last_copy's_wavenumbers_cm-1": "262 307 331 553 588 2081", "structure_Å": "Si 6.72 3.82 2.20; H 5.88 3.34 3.35; Si 4.80 7.15 2.20; H 3.96 6.67 3.35; Si 8.64 0.49 2.20; H 7.80 0.01 3.35; Si -2.67 2.84 2.18; H -1.79 3.35 3.29; Si -4.59 6.17 2.18; H -3.71 6.68 3.29; Si -6.51 9.50 2.18; H -5.63 10.01 3.29"}}, {"copies": 9, "per_nm²": 7.8, "mean_of_all_copies_eV": {"rev-vdW-DF2": -0.36, "r²SCAN+rVV10": -0.4, "optB88-vdW": -0.31, "RPBE": -0.05}, "in_rev-vdW-DF2": {"copies_by_their_bonds": {"Si to 1 Si": 6, "Si to 1 Ni and 2 Si": 3}, "bonds_to_the_slab_Å": {"Si–Ni": "2.31 to 2.50", "Si–Si": "2.29 to 2.67"}, "to_the_nearest_other_copy_Å": "2.35 to 4.02", "contacts_of_bonding_length_between_copies": {"Si–Si": 7}, "mean_bader_charge_e": 0.06, "work_function_eV": 4.43, "largest_move_of_a_slab_atom_Å": 0.84, "the_last_copy_is_bonded": "Si to 1 Ni and 2 Si", "the_last_copy's_wavenumbers_cm-1": "200 300 330 494 581 2126", "structure_Å": "Si 4.80 7.13 2.19; H 3.94 6.68 3.35; Si 1.05 4.52 1.68; H 0.12 3.93 2.70; Si 6.67 3.79 2.19; H 5.81 3.36 3.35; Si 6.93 6.13 2.18; H 7.76 6.61 3.34; Si 8.83 2.83 2.22; H 9.60 3.40 3.38; Si -1.01 7.96 1.41; H -1.76 7.65 2.67; Si 8.79 0.48 2.29; H 8.04 -0.04 3.50; Si 5.14 9.47 2.18; H 6.08 9.91 3.28; Si 5.63 0.16 1.49; H 5.57 0.99 2.74"}}, {"copies": 11, "per_nm²": 9.5, "mean_of_all_copies_eV": {"rev-vdW-DF2": -0.25, "r²SCAN+rVV10": -0.27, "optB88-vdW": -0.17, "RPBE": 0.08}, "in_rev-vdW-DF2": {"copies_by_their_bonds": {"Si to 1 Si": 6, "Si to 1 Ni and 2 Si": 5}, "bonds_to_the_slab_Å": {"Si–Ni": "2.29 to 2.47", "Si–Si": "2.30 to 2.86"}, "to_the_nearest_other_copy_Å": "2.33 to 2.53", "contacts_of_bonding_length_between_copies": {"Si–Si": 9}, "mean_bader_charge_e": 0.06, "work_function_eV": 4.32, "largest_move_of_a_slab_atom_Å": 0.26, "the_last_copy_is_bonded": "Si to 1 Ni and 2 Si", "the_last_copy's_wavenumbers_cm-1": "170 211 245 526 609 1837", "structure_Å": "Si 3.04 4.63 1.48; H 3.66 4.14 2.75; Si 8.73 2.71 2.26; H 9.56 3.15 3.45; Si 2.05 0.26 1.53; H 2.16 1.13 2.74; Si 4.88 7.18 2.41; H 4.06 6.71 3.59; Si -2.54 8.24 1.53; H -1.69 7.95 2.72; Si 4.87 9.53 2.36; H 5.59 10.14 3.53; Si 6.93 6.04 2.36; H 7.80 6.39 3.54; Si 6.60 3.70 2.27; H 5.77 3.16 3.41; Si 8.43 0.38 2.28; H 7.55 -0.07 3.41; Si 1.61 6.51 1.64; H 1.63 7.39 2.85; Si -0.25 4.80 1.70; H -1.61 5.53 1.84"}}, {"copies": 13, "per_nm²": 11.3, "each_further_copy_eV": {"rev-vdW-DF2": 0.31, "r²SCAN+rVV10": 0.43, "optB88-vdW": 0.38, "RPBE": 0.76, "range": "0.45 eV, 96% of their mean size (0.12 eV without RPBE)", "signs": "agree"}, "mean_of_all_copies_eV": {"rev-vdW-DF2": -0.17, "r²SCAN+rVV10": -0.16, "optB88-vdW": -0.09, "RPBE": 0.18}, "in_rev-vdW-DF2": {"copies_by_their_bonds": {"Si to 1 Si": 8, "Si to 1 Ni and 2 Si": 5}, "bonds_to_the_slab_Å": {"Si–Ni": "2.31 to 2.38", "Si–Si": "2.34 to 2.80"}, "to_the_nearest_other_copy_Å": "2.33 to 2.41", "contacts_of_bonding_length_between_copies": {"Si–Si": 13}, "mean_bader_charge_e": 0.05, "work_function_eV": 4.3, "largest_move_of_a_slab_atom_Å": 0.35, "the_last_copy_is_bonded": "Si to 1 Si", "the_last_copy's_wavenumbers_cm-1": "230 290 366 573 671 2026", "structure_Å": "Si 3.10 -0.39 2.42; H 3.77 0.10 3.68; Si -0.48 6.20 2.18; H 0.51 6.65 3.22; Si 5.05 1.47 1.57; H 5.91 1.24 2.77; Si 6.65 10.45 2.36; H 5.92 9.97 3.59; Si 6.89 4.87 1.61; H 7.61 4.31 2.81; Si 2.52 9.21 2.29; H 1.44 9.27 3.34; Si -0.98 3.87 2.34; H -1.77 3.69 3.62; Si 1.10 2.79 2.36; H 1.93 3.26 3.54; Si 3.55 7.10 2.28; H 2.91 6.18 3.28; Si 9.38 1.25 1.78; H 8.06 2.02 1.96; Si 3.90 3.50 1.51; H 4.02 4.34 2.74; Si 5.82 7.02 1.81; H 6.63 7.84 2.77; Si -2.55 7.24 2.40; H -3.14 6.69 3.68"}}, {"copies": 14, "per_nm²": 12.2, "mean_of_all_copies_eV": {"rev-vdW-DF2": 0.03, "r²SCAN+rVV10": 0.05, "optB88-vdW": 0.13, "RPBE": 0.39}, "in_rev-vdW-DF2": {"copies_by_their_bonds": {"Si to 1 Ni and 2 Si": 5, "Si to 1 Si": 5, "Si to 1 Ni and 1 Si": 2, "Si to 1 Ni and 3 Si": 1, "no bond to the slab": 1}, "bonds_to_the_slab_Å": {"Si–Ni": "2.30 to 2.52", "Si–Si": "2.32 to 2.85"}, "to_the_nearest_other_copy_Å": "2.30 to 2.43", "contacts_of_bonding_length_between_copies": {"Si–Si": 14, "H–Si": 1}, "mean_bader_charge_e": 0.06, "work_function_eV": 4.2, "largest_move_of_a_slab_atom_Å": 1.04, "the_last_copy_is_bonded": "no bond to the slab", "the_last_copy's_wavenumbers_cm-1": "222 262 292 482 509 1989", "structure_Å": "Si 2.29 0.00 1.53; H 2.51 0.89 2.72; Si -0.90 6.12 2.38; H -0.03 6.55 3.53; Si 5.16 1.58 1.57; H 5.28 0.42 2.53; Si 5.22 10.38 2.64; H 5.31 9.45 3.82; Si 6.97 5.00 1.73; H 8.13 5.33 2.64; Si 2.08 8.50 1.77; H 0.91 8.59 2.69; Si -1.51 3.87 2.58; H -2.54 3.57 3.63; Si 0.34 2.53 2.83; H 1.27 2.75 3.98; Si 3.67 6.87 2.25; H 3.09 5.86 3.21; Si 8.86 0.76 1.78; H 7.84 1.69 2.40; Si 3.57 3.27 1.07; H 4.21 4.14 2.41; Si -2.15 7.96 1.56; H -0.97 8.77 2.11; Si 5.92 7.13 1.74; H 6.73 7.92 2.73; Si 5.65 3.46 2.93; H 5.28 3.61 4.39"}}], "denser_layers": "With 15 copies PET-MAD's relaxations left no such layer: a copy rose out of contact with the slab (36 starts); a copy broke up (28 starts). DFT didn't try that count. So the last row is where the search ended, and a real layer may saturate before or after it.", "unevenness": "In rev-vdW-DF2 these counts lie above patches of a thinner and a denser layer: 4 (0.20 eV a cell). Either the copies gather into islands, or the denser layer rebuilds the face, or the cell or the search missed a lower arrangement.", "lower_structures": ["In rev-vdW-DF2, with 13 in the cell, a start in which a copy rose out of contact with the slab ended 0.30 eV a cell lower, so that layer is at best metastable.", "In rev-vdW-DF2, with 14 in the cell, a start in which a copy broke up ended 0.85 eV a cell lower, so that layer is at best metastable."], "whether_the_methods_agree_on_further_copies": {"margin_eV": 0.05, "on_each_member's_sign": {"agree": 3, "disagree": 1}, "on_each_pair's_order": {"agree": 5, "disagree": 0, "too_close_to_tell": 1}}, "doubts": ["Some of these results are doubtful; see the notes after them."], "notes_on_the_results": {"doubts": ["With 9, 14 in the cell, atoms of the slab move by up to 1.0 Å, which the listed structures don't show. So those energies include a lifting of atoms or a rebuilding of the face, which wasn't searched for itself. They can lie several eV a cell above the lowest, so no further copy's energy is listed between such a row and the next."]}, "run_times": ["a search for a fragment's layers with the learned potential PET-MAD (144 atoms): 3,433 s on 16 vCPUs (AMD EPYC).", "anneals by molecular dynamics, and relaxations with a learned potential, and not DFT, 7 runs (110 to 136 atoms): 39 to 116 s each on one shared H100.", "relaxations with a learned potential, and not DFT, 7 runs (110 to 136 atoms): 1 to 2 s each on one shared H100.", "rev-vdW-DF2 relaxation of a slab in our DFT code, 25 runs (108 to 136 atoms): 33 to 379 s each on 16 vCPUs (AMD EPYC, Intel Xeon).", "rev-vdW-DF2 single point on a slab in our DFT code, with a search for lower electronic states, 9 runs (108 to 136 atoms): 26 to 464 s each on 16 vCPUs (AMD EPYC).", "r²SCAN+rVV10 single point on a slab in our DFT code, with a search for lower electronic states, 8 runs (108 to 136 atoms): 128 to 279 s each on 16 vCPUs (AMD EPYC).", "optB88-vdW single point on a slab in our DFT code, with a search for lower electronic states, 8 runs (108 to 136 atoms): 47 to 97 s each on 16 vCPUs (AMD EPYC).", "RPBE single point on a slab in our DFT code, with a search for lower electronic states, 8 runs (108 to 136 atoms): 45 to 83 s each on 16 vCPUs (AMD EPYC).", "rev-vdW-DF2 force constants of an adsorbate by finite differences in our DFT code, 7 runs (110 to 136 atoms): 203 to 326 s each on 16 vCPUs (AMD EPYC, Intel Xeon)."]}